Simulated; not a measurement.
{"formula": "C18H16N4O2S", "space_group": "P1", "property": "electric field gradients and quadrupole couplings", "method": {"name": "r²SCAN+rVV10", "program": "dft", "known_error": "In our tests on 74 crystals, 83 quadrupole couplings of various elements lay typically 10% from the measured ones, and within 25% four times in five, though small ones can be far off."}, "notes": ["The gradients are for atoms at rest. Vzz is the tensor's principal value of largest size. A coupling is the size of eQVzz/h, for the isotope's tabulated quadrupole moment Q (Stone, IAEA, INDC(NDS)-0833, 2021). A site's number counts its element's sites in the structure's order.", "Our tests had no ²H, and no ¹⁴N in a molecule. Where water or a CH₃, NH₃ or NH₄ group turns, a measured coupling is an average, and can be far smaller.", "The remaining notes are on the crystal's structure and ground state.", "In a crystal of molecules, the gap in r²SCAN+rVV10 was typically 35 to 45% narrower than by G₀W₀ in our tests."], "values": {"sites": {"C1": {"Vzz_1e21_V_per_m2": 2.85, "asymmetry": 0.63}, "C2": {"Vzz_1e21_V_per_m2": 3.17, "asymmetry": 0.02}, "C3": {"Vzz_1e21_V_per_m2": 2.67, "asymmetry": 0.38}, "C4": {"Vzz_1e21_V_per_m2": 2.83, "asymmetry": 0.5}, "C5": {"Vzz_1e21_V_per_m2": 2.91, "asymmetry": 0.49}, "C6": {"Vzz_1e21_V_per_m2": 2.65, "asymmetry": 0.29}, "C7": {"Vzz_1e21_V_per_m2": 2.87, "asymmetry": 0.56}, "C8": {"Vzz_1e21_V_per_m2": 2.97, "asymmetry": 0.6}, "C9": {"Vzz_1e21_V_per_m2": 2.42, "asymmetry": 0.16}, "C10": {"Vzz_1e21_V_per_m2": -2.09, "asymmetry": 0.39}, "C11": {"Vzz_1e21_V_per_m2": 2.98, "asymmetry": 0.32}, "C12": {"Vzz_1e21_V_per_m2": -2.02, "asymmetry": 0.33}, "C13": {"Vzz_1e21_V_per_m2": 3.03, "asymmetry": 0.23}, "C14": {"Vzz_1e21_V_per_m2": 3.07, "asymmetry": 0.54}, "C15": {"Vzz_1e21_V_per_m2": 2.95, "asymmetry": 0.08}, "C16": {"Vzz_1e21_V_per_m2": 3.67, "asymmetry": 0.08}, "C17": {"Vzz_1e21_V_per_m2": 3.57, "asymmetry": 0.14}, "C18": {"Vzz_1e21_V_per_m2": 2.73, "asymmetry": 0.4}, "H1": {"Vzz_1e21_V_per_m2": 2.76, "asymmetry": 0.08, "isotope": "2H", "quadrupole_coupling_size_MHz": 0.191, "highest_NQR_line_MHz": 0.147}, "H2": {"Vzz_1e21_V_per_m2": 2.73, "asymmetry": 0.05, "isotope": "2H", "quadrupole_coupling_size_MHz": 0.189, "highest_NQR_line_MHz": 0.144}, "H3": {"Vzz_1e21_V_per_m2": 3.17, "asymmetry": 0.22, "isotope": "2H", "quadrupole_coupling_size_MHz": 0.219, "highest_NQR_line_MHz": 0.176}, "H4": {"Vzz_1e21_V_per_m2": 2.78, "asymmetry": 0.09, "isotope": "2H", "quadrupole_coupling_size_MHz": 0.192, "highest_NQR_line_MHz": 0.149}, "H5": {"Vzz_1e21_V_per_m2": 2.94, "asymmetry": 0.06, "isotope": "2H", "quadrupole_coupling_size_MHz": 0.203, "highest_NQR_line_MHz": 0.156}, "H6": {"Vzz_1e21_V_per_m2": 2.7, "asymmetry": 0.06, "isotope": "2H", "quadrupole_coupling_size_MHz": 0.187, "highest_NQR_line_MHz": 0.143}, "H7": {"Vzz_1e21_V_per_m2": 2.8, "asymmetry": 0.08, "isotope": "2H", "quadrupole_coupling_size_MHz": 0.193, "highest_NQR_line_MHz": 0.149}, "H8": {"Vzz_1e21_V_per_m2": 2.79, "asymmetry": 0.08, "isotope": "2H", "quadrupole_coupling_size_MHz": 0.193, "highest_NQR_line_MHz": 0.148}, "H9": {"Vzz_1e21_V_per_m2": 2.73, "asymmetry": 0.21, "isotope": "2H", "quadrupole_coupling_size_MHz": 0.188, "highest_NQR_line_MHz": 0.151}, "H10": {"Vzz_1e21_V_per_m2": 2.62, "asymmetry": 0.06, "isotope": "2H", "quadrupole_coupling_size_MHz": 0.181, "highest_NQR_line_MHz": 0.139}, "H11": {"Vzz_1e21_V_per_m2": 2.86, "asymmetry": 0.05, "isotope": "2H", "quadrupole_coupling_size_MHz": 0.198, "highest_NQR_line_MHz": 0.151}, "H12": {"Vzz_1e21_V_per_m2": 2.84, "asymmetry": 0.03, "isotope": "2H", "quadrupole_coupling_size_MHz": 0.196, "highest_NQR_line_MHz": 0.149}, "H13": {"Vzz_1e21_V_per_m2": 2.84, "asymmetry": 0.05, "isotope": "2H", "quadrupole_coupling_size_MHz": 0.197, "highest_NQR_line_MHz": 0.15}, "H14": {"Vzz_1e21_V_per_m2": 2.75, "asymmetry": 0.07, "isotope": "2H", "quadrupole_coupling_size_MHz": 0.19, "highest_NQR_line_MHz": 0.146}, "H15": {"Vzz_1e21_V_per_m2": 2.79, "asymmetry": 0.09, "isotope": "2H", "quadrupole_coupling_size_MHz": 0.193, "highest_NQR_line_MHz": 0.149}, "H16": {"Vzz_1e21_V_per_m2": 2.85, "asymmetry": 0.04, "isotope": "2H", "quadrupole_coupling_size_MHz": 0.197, "highest_NQR_line_MHz": 0.15}, "O1": {"Vzz_1e21_V_per_m2": -14.4, "asymmetry": 0.33, "isotope": "17O", "quadrupole_coupling_size_MHz": 8.94, "highest_NQR_line_MHz": 2.63}, "O2": {"Vzz_1e21_V_per_m2": -14.2, "asymmetry": 0.47, "isotope": "17O", "quadrupole_coupling_size_MHz": 8.79, "highest_NQR_line_MHz": 2.54}, "N1": {"Vzz_1e21_V_per_m2": -7.83, "asymmetry": 0.33, "Vzz_axis": "at 88° to the line to its nearest atom, an H", "isotope": "14N", "quadrupole_coupling_size_MHz": 3.87, "highest_NQR_line_MHz": 3.23}, "N2": {"Vzz_1e21_V_per_m2": -8.87, "asymmetry": 0.29, "Vzz_axis": "at 59° to its shortest bond (to C)", "isotope": "14N", "quadrupole_coupling_size_MHz": 4.38, "highest_NQR_line_MHz": 3.61}, "N3": {"Vzz_1e21_V_per_m2": -9.81, "asymmetry": 0.34, "Vzz_axis": "at 59° to its shortest bond (to C)", "isotope": "14N", "quadrupole_coupling_size_MHz": 4.85, "highest_NQR_line_MHz": 4.04}, "N4": {"Vzz_1e21_V_per_m2": -6.96, "asymmetry": 0.43, "Vzz_axis": "at 85° to the line to its nearest atom, an H", "isotope": "14N", "quadrupole_coupling_size_MHz": 3.44, "highest_NQR_line_MHz": 2.95}, "S": {"Vzz_1e21_V_per_m2": 15.6, "asymmetry": 0.48, "isotope": "33S", "quadrupole_coupling_size_MHz": 26.2, "highest_NQR_line_MHz": 13.6}}}, "structure": {"cell": {"a": 5.96, "b": 7.157, "c": 9.693, "alpha": 101.92, "beta": 92.56, "gamma": 108.37}, "sites": [["C", "1a", 0, 0, 0], ["C", "1a", 0.0085, 0.4557, 0.2708], ["C", "1a", 0.1111, 0.97, 0.2686], ["C", "1a", 0.1319, 0.5272, 0.0157], ["C", "1a", 0.1863, 0.9711, 0.4194], ["C", "1a", 0.2111, 0.5809, 0.6529], ["C", "1a", 0.2435, 0.5195, 0.242], ["C", "1a", 0.2816, 0.0293, 0.1783], ["C", "1a", 0.281, 0.7898, 0.7149], ["C", "1a", 0.3963, 0.524, 0.5995], ["C", "1a", 0.4039, 0.3268, 0.5205], ["C", "1a", 0.5169, 0.8899, 0.7066], ["C", "1a", 0.6592, 0.1058, 0.7558], ["C", "1a", 0.7027, 0.4309, 0.9132], ["C", "1a", 0.816, 0.9326, 0.0793], ["C", "1a", 0.8301, 0.4291, 0.1645], ["C", "1a", 0.873, 0.9181, 0.2162], ["C", "1a", 0.8912, 0.4635, 0.0327], ["H", "1a", 0.0325, 0.4757, 0.6466], ["H", "1a", 0.0546, 0.8524, 0.4555], ["H", "1a", 0.0733, 0.1746, 0.5721], ["H", "1a", 0.1865, 0.5561, 0.9144], ["H", "1a", 0.162, 0.8655, 0.761], ["H", "1a", 0.3568, 0.9448, 0.4268], ["H", "1a", 0.3887, 0.5421, 0.3224], ["H", "1a", 0.4684, 0.0671, 0.2155], ["H", "1a", 0.4424, 0.1466, 0.9112], ["H", "1a", 0.574, 0.5021, 0.9533], ["H", "1a", 0.6323, 0.892, 0.0349], ["H", "1a", 0.6449, 0.3828, 0.1836], ["H", "1a", 0.7332, 0.8658, 0.2813], ["H", "1a", 0.7826, 0.4972, 0.828], ["H", "1a", 0.9637, 0.0201, 0.8943], ["H", "1a", 0.964, 0.4278, 0.3734], ["O", "1a", 0.5796, 0.3175, 0.4599], ["O", "1a", 0.8498, 0.1765, 0.7079], ["N", "1a", 0.2103, 0.164, 0.5153], ["N", "1a", 0.2295, 0.0455, 0.0468], ["N", "1a", 0.3063, 0.5567, 0.1174], ["N", "1a", 0.5718, 0.2168, 0.8541], ["S", "1a", 0.6531, 0.7279, 0.6205]], "relaxed_in": "r²SCAN+rVV10", "starting_structure": "a measured one from the Crystallography Open Database"}, "ground_state": {"method": "r²SCAN+rVV10", "program": "dft", "energy_above_hull_meV_per_atom": 208, "magnetic_order": "none"}, "notes_on_the_results": {"notes": ["By Löwdin's projections, N1's p orbital along the axis of Vzz holds 1.61 electrons, and the two across it 1.23 each on average; N2's p orbital along the axis of Vzz holds 1.59 electrons, and the two across it 1.16 each on average; N3's p orbital along the axis of Vzz holds 1.62 electrons, and the two across it 1.14 each on average. These counts move charge from anions to cations, so they compare only between sites with like neighbours, and to about 0.03 electron. In our tests such counts followed large changes of a gradient, but not always those of about 10%."]}, "run_times": {"this_property": ["r²SCAN+rVV10 single point with electric field gradients (41 atoms, 120 k-points): 29 s on 16 vCPUs (AMD EPYC).", "r²SCAN+rVV10 single point (41 atoms, 120 k-points): 37 s on 16 vCPUs (AMD EPYC).", "Together these used 18 vCPU-minutes."]}}